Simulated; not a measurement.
{"formula": "MnSnO3", "space_group": "R3c", "property": "spontaneous polarisation and its reversal", "method": {"name": "r²SCAN+U (U = 1.7 eV on Mn), by the Berry phase along a path from a relaxed non-polar structure, at 0 K", "program": "The DFT code, with our own scripts for that structure, the path, the branch and the barrier", "known_error": "In our tests on 22 ferroelectric phases, the polarisation at 0 K was typically 28% from the one measured at finite temperature and usually too high, by half or more in all five with barriers under 5 meV per atom. At worst it was 6.6 times the measured one in SrBi₂Ta₂O₉ and 3.5 times in Sn₂P₂S₆, or 1.9 and 2.3 times other published values, which we took up only after seeing those misses. No measurement tests the barrier or the field."}, "notes": ["The polarisation is the change from the reference, a non-polar structure halfway to the reversed crystal, on the one branch that the Berry phase follows over 6 points of a path from there to the crystal, which are interpolated and not relaxed. It is the charge that this route carries, and one that moves other atoms, or turns whole molecules, can give another size or the opposite sign.", "The reference was relaxed with its symmetry held, and is given with its own axes, origin and order of sites.", "The shifts of the crystal's sites run from the reference to the crystal, and are measured from the mean of the O atoms.", "The reference is the top of the path. Another route could be easier.", "The ideal field comes from the path's steepest slope of the energy against the polarisation, with the whole crystal turning over at once. Real crystals switch at far lower fields, by moving the walls between domains, if they don't break down first.", "Of five far references that were found, DFT was given only the two that a learned potential, PET-OMat, chose after relaxing each itself. No value here is the potential's.", "Where a cation has a lone pair, as Pb, Bi and Sn can, r²SCAN can greatly overstate the polar distortion, as it did in PbTiO₃ and Sn₂P₂S₆.", "The values leave out spin–orbit coupling.", "The remaining notes are on the crystal's structure and ground state.", "In our tests on oxides of divalent Mn or Ni, the gap in r²SCAN with a U was mostly too narrow, by up to 1.8 eV.", "r²SCAN+U can choose the wrong magnetic order, or give one to a crystal that really has none."], "caution": "Some of these results are doubtful; see the notes after them.", "values": {"spontaneous_polarisation_μC_per_cm2": 54.7, "switching_barrier_upper_bound_meV_per_atom": 37.4, "polar_well_depth_upper_bound_meV_per_atom": 37.4, "ideal_switching_field_upper_bound_MV_per_cm": 13.9, "its_components_along_the_axes_μC_per_cm2": {"c": 54.7}, "quanta_between_branches_μC_per_cm2": {"c": 191}, "shifts_along_the_polarisation_Å": {"Mn": 0.63, "Sn": 0.19, "O": 0.0}, "reference_band_gap_eV": 1.71, "reference_energy_above_the_crystal_meV_per_atom": 37.4, "reference_structure": {"space_group": "R-3c", "cell": {"a": 5.444, "c": 13.808}, "sites": [["Mn", "6a", 0, 0, 0.25], ["Sn", "6b", 0, 0, 0], ["O", "18e", 0.3753, 0, 0.25]]}}, "structure": {"cell": {"a": 5.393, "c": 14.071}, "sites": [["Mn", "6a", 0, 0, 0], ["Sn", "6a", 0, 0, 0.2186], ["O", "18b", 0.0497, 0.3544, 0.2885]], "relaxed_in": "r²SCAN+U (U = 1.7 eV on Mn)", "starting_structure": "a calculated one from the Materials Cloud three-dimensional crystals database, as copied in the data set Massive Atomic Diversity"}, "ground_state": {"method": "r²SCAN+U", "program": "dft", "energy_above_hull_meV_per_atom": 14, "magnetic_order": "antiferromagnetic"}, "notes_on_the_results": {"notes": ["The path has a gap at every point that was calculated.", "Another reference, in space group R-3c, lies 299 meV per atom above the crystal. It gives no polarisation, since it came out with no gap, or one under 0.15 eV, which in a magnet may be a failing of the calculation.", "The search went on to far references, which take a large shear, or a shift of over 1.2 Å for some atom or 0.56 Å as a root mean square. Their paths' values are printed only for comparison, since a real crystal may well not switch by so long a route.", "A far one, in space group Imma, lies 357 meV per atom above the crystal. Its unrelaxed path's barrier is 357 meV per atom, and it carries 8.9 μC/cm².", "A far one, in space group Imma, lies 205 meV per atom above the crystal. It gives no polarisation, since it came out with no gap, or one under 0.15 eV, which in a magnet may be a failing of the calculation.", "The remaining notes are on the crystal's structure and ground state.", "Another structure of this formula, a measured one (COD 1004021) in space group R-3, lies 12 meV per atom below the crystal."]}, "run_times": {"this_property": ["r²SCAN+U relaxation (10 atoms, 108 k-points, spin-polarised, 5 steps): 23 s on 4 vCPUs (AMD EPYC).", "r²SCAN+U relaxation, 8 runs (10 atoms, spin-polarised): from 11 s (144 k-points, 2 steps) to 48 s (720 k-points, 5 steps) on 16 vCPUs (AMD EPYC), summing to 3.0 min.", "r²SCAN+U single point (10 atoms, 7×7×7 k-mesh, spin-polarised): 33 s on 4 vCPUs (AMD EPYC).", "r²SCAN+U single point, 2 runs (10 atoms, spin-polarised): 10 s (9×9×9 k-mesh) and 25 s (288 k-points) on 16 vCPUs (AMD EPYC).", "r²SCAN+U single point with band energies, 3 runs (10 atoms, spin-polarised): from 11 s (288 k-points, bands at 15 k-points) to 20 s (288 k-points, bands at 284 k-points) on 16 vCPUs (AMD EPYC), summing to 45 s.", "r²SCAN+U single point with band energies (10 atoms, 7×7×7 k-mesh, bands at 9 k-points, spin-polarised): 41 s on 4 vCPUs (AMD EPYC).", "r²SCAN+U single point with Berry-phase polarisation, 6 runs (10 atoms, 7×7×7 k-mesh, spin-polarised): 73 s to 2.1 min each on 4 vCPUs (AMD EPYC), summing to 11 min.", "r²SCAN+U single point with Berry-phase polarisation, 9 runs (10 atoms, 7×7×7 k-mesh, spin-polarised): 40 to 75 s each on 16 vCPUs (AMD EPYC), summing to 9.9 min.", "The learned potential PET-OMat, screening of polarisation-switching paths (10 atoms, 5 paths): 32 s on 4 vCPUs (AMD EPYC).", "Together these used 4.7 vCPU-hours."]}}